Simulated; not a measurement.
{"formula": "Rb2ReCl4F2", "space_group": "C2/m", "property": "effective masses", "method": {"name": "r²SCAN+rVV10 without spin–orbit coupling or phonons, as the bare bands' conductivity masses, averaged over each edge's carriers at 300 K", "program": "The DFT code and BoltzTraP2 26.3.1"}, "notes": ["A carrier's mass is the harmonic mean over directions.", "The distance to the next band is the least at one k-point, among the states within 0.1 eV of the edge.", "The masses are averaged over magnetic domains.", "Spin–orbit coupling on its heavy atoms can change the masses markedly.", "The moments are held in their order, which a real crystal may have lost at 300 K. Another order, even of nearly the same energy, can halve or double a heavy mass.", "Values are capped at 50 mₑ. A heavier mass is only rough, and the interpolation's noise can make it far too light.", "The remaining notes are on the crystal's structure and ground state.", "Without a U, the gap in r²SCAN+rVV10 of a compound with moments on an open d shell can be several times too narrow.", "With spin–orbit coupling a gap in r²SCAN+rVV10 is usually too narrow, so it needn't be nearer the real one than the gap without.", "The magnetic orders were compared without spin–orbit coupling, which is strong on Re, and can change which is lowest.", "r²SCAN+rVV10 can choose the wrong magnetic order, or give one to a crystal that really has none."], "caution": "Some of these results are doubtful; see the notes after them.", "structure": {"cell": {"a": 11.199, "b": 6.866, "c": 5.605, "beta": 101.25}, "sites": [["Rb", "4i", 0.3308, 0, 0.6744], ["Re", "2a", 0, 0, 0], ["Cl", "8j", 0.0947, 0.2446, 0.8058], ["F", "4i", 0.1411, 0, 0.2687]], "relaxed_in": "r²SCAN+rVV10", "starting_structure": "a calculated one from the Alexandria database"}, "values": {"electron_mass_mₑ": "over 50", "electron_masses_by_direction_mₑ": {"along [10−1]": "over 50", "along b": "over 50", "at 23° from the normal to the ab plane": "over 50"}, "electron_density_of_states_mass_mₑ": 21, "effective_density_of_conduction_states_at_300_K_per_cm3": 2.4e+21, "distance_to_the_next_conduction_band_of_its_spin_eV": 0.52, "hole_mass_mₑ": 7.2, "hole_masses_by_direction_mₑ": {"along a": 3.4, "along b": 8.8, "normal to the ab plane": "over 50"}, "hole_density_of_states_mass_mₑ": 11, "effective_density_of_valence_states_at_300_K_per_cm3": 8.6e+20, "distance_to_the_next_valence_band_of_its_spin_eV": 0.01}, "ground_state": {"method": "r²SCAN+rVV10", "program": "dft", "energy_above_hull_meV_per_atom": 41, "magnetic_order": "antiferromagnetic"}, "notes_on_the_results": {"notes": ["Electrons: 63 mₑ along [10−1], 120 along b and 420 at 23° from the normal to the ab plane, with a harmonic mean of 110. Their density-of-states mass, with all bands and valleys, is 21.1 mₑ. At the edge's own wavevector, the next band of its spin lies 0.63 eV higher. Among the states within 0.1 eV of the edge, that vertical distance falls to about 0.52 eV.", "Holes: 3.35 mₑ along a, 8.84 along b and 170 normal to the ab plane, with a harmonic mean of 7.18. Their density-of-states mass, with all bands and valleys, is 10.6 mₑ. At the edge's own wavevector, the next band of its spin lies 0.11 eV lower. Among the states within 0.1 eV of the edge, that vertical distance falls to about 0.01 eV.", "The gap of these bands, 1.72 eV, is well under HSE06's, 2.94, so their edges may be other states than the real ones, or have other shapes.", "The magnetic cell is twice as large as the crystal's primitive cell. That folds the bands, so the next band can be the same one, brought from another wavevector."], "on_the_method": {"known_error": "We have no test on magnets or on bands as narrow as its electrons' and holes', whose masses depend strongly on the functional, and whose real carriers often hop as small polarons."}}, "run_times": {"this_property": ["r²SCAN+rVV10 single point with band energies, 4 runs (18 atoms, 126 k-points, spin-polarised): from 30 s (bands at 320 k-points) to 75 s (bands at 301 k-points) on 16 vCPUs, summing to 3.4 min.", "BoltzTraP2, band interpolation and Boltzmann transport (18 atoms, 6 bands, 339 irreducible k-points): 2 s on 4 vCPUs (AMD EPYC).", "Together these used 55 vCPU-minutes."]}}